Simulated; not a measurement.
{"defect": "Si in place of Ga", "passivant": "H", "place": "5.9 Å into the GaN from interface 1, the Ga face, (0001), of GaN under Si₃N₄", "stack": "Si₃N₄ on the polar faces of GaN", "series": ["H beside Si on the Ga site of GaN in a stack of Si₃N₄ on the polar faces of GaN, by its depth at interface 1, the Ga face, (0001), of GaN under Si₃N₄"], "model": "The clean cell has 292 atoms and is 11.5 × 11.5 Å in the plane. It repeats 12 Å of GaN and 11 Å of amorphous Si₃N₄, with no vacuum. In the plane the GaN has r²SCAN's lattice constant (a = 3.184 Å). The film is one small network of about 3.0 g/cm³, which stands in for the glass. 10% of its atoms are H, which its band edges and permittivity leave out. Interface 1 has 13 Ga–N bonds to the film. Interface 2 has seven N–Si bonds to the film, with three threefold N atoms left unbonded to it. Both faces' bonding was chosen by counting electrons, to fill every bond and to offset the crystal's polarisation. In r²SCAN the highest filled level, which lies mostly on N in the film, is 0.4 eV over the channel's valence edge. The cell has one twofold N atom, five fourfold N atoms and one fivefold Si atom. The cell is one of 48 networks that were annealed by switching bonds under a model of springs, with 21 H atoms on chosen sorts of site. The learned potential PET-MAD relaxed the lowest, and r²SCAN chose among eight for a low energy, a clean gap, a small field in the channel and a usual density. The cell was aged until 47 anneals and pushes with PET-MAD proposed nothing that r²SCAN put 0.01 eV lower. r²SCAN then relaxed its atoms and its period. A real interface has many local structures, and this is only one.", "method": "Plane-wave PAW DFT in our DFT code, with waves that fade out about a cutoff of 510 eV and end at 561, the one k-point (¼, ¼, ¼) and 0.01 eV of Gaussian smearing. The meta-GGA r²SCAN and the screened hybrid HSE06 each relaxed all the atoms, at a fixed lattice. The learned potential PET-MAD, which knows no charge, relaxed 52 starts of the bare defect and 84 with the passivant, and proposed their forms. Rough neutral single points, and then the relaxed states' orbitals, suggested which charges could be stable with the Fermi level between about 0.0 and 3.5 eV on HSE06's scale below. No charge past ±4 was tried, nor past ±2 in a cell that differs from the clean one only by an O atom or an added H. r²SCAN relaxed the likeliest forms, and any that were built by rule, with the charge +1 or 0 when bare and +2, +1 or 0 with the passivant. In each charge that the bare defect or the passivated one held, it also relaxed any new form among the lowest two that another learned potential found from those forms and 32 or more distortions. For the bare and the passivated defect that search had two rounds, whose starts and forms are counted together, repeats included. The second had more and other distortions, and handed up to twice as many forms to r²SCAN. HSE06 relaxed the lowest of them, and further starts. Each charge's lowest state was then solved again with a free spin and a search for lower electronic states. A charge counts only if it stays at the defect, and its periodic images are removed by this study's own solution of Komsa and Pasquarello's model for layered dielectrics. The single points are only of the charges that HSE06 holds. So small a cell can't show a shallow level. A layer's band edges are calculated apart, in the same functional on a k-mesh, and lined up by the potential at its inner atoms. They are the bulk material's, and lack a thin layer's confinement, though a monolayer's are those of the lone sheet. A crystal's have r²SCAN's shift from spin–orbit coupling, which nothing else has, and a glass's lie in the tails of its bands. No energy has vibrations or temperature.", "known_errors": "Against 10 measured activation energies of H₂'s reaction with dangling bonds and of the H's loss, with zero-point terms, HSE06 was 0.35 eV off on average (16% of their size). That missed our marks, but beat predicting no change between like cases. The others' mean misses were: HISS 0.36 eV (17%), r²SCAN 0.39 eV (18%). At the Si and Ge of a channel, its barriers counted from H₂ in the gas were on average 0.33 eV too low (21%), and its energies to free an H atom 0.48 eV too high (18%). Some of the measured barriers count from H₂ dissolved in the oxide, which could move that first error by 0.1 eV (6%) either way. Those are all in Si, SiGe, SiC or SiO₂, and no other material's, passivant's or step's energy was checked. r²SCAN's anharmonic X–H stretches were on average 2.6% from 12 measured ones, some of them on free surfaces. That failed our check, as it did no better between like cases than predicting no change. Against 10 measured levels of dangling bonds at Si and SiC under SiO₂, HSE06 was 0.58 eV off on average (28% of the gap). That failed our check, as it did no better between like cases than predicting no change. On Si its +1/0 levels were on average 0.31 eV too low (28%), and its 0/−1 levels 0.13 eV too high (12%). On SiC those of a C adatom over a second-layer C, which may not be the measured centre, were 2.01 eV too high (62%). On the hollow site, which was tried afterwards, its +1/0 level was 0.43 eV too low (13%), and its 0/−1 level 0.92 eV too high (28%). Against 46 measured levels of main-group defects in bulk crystals, placed in the middle of such stacks' channels, HSE06 gave a value for 43, and was 0.13 eV off on average (7% of the gap). That missed our marks, but beat predicting no change between like cases. Against 24 measured levels of transition metals placed likewise, HSE06 was 0.18 eV off on average (13% of the gap). That passed our check. Against 9 measured levels in insulators, which are less surely assigned, HSE06 gave a value for 7, and was 0.54 eV off on average (8% of the insulator's calculated gap), mostly too low. That missed our marks, but beat predicting no change between like cases. Against 36 measured valence offsets at insulators, HSE06 was 0.73 eV off on average (36% of their size), mostly too low. That missed our marks, but beat predicting no change between like cases. HSE06's isotropic hyperfine couplings were a median of 22% from 9 measured ones. That missed our marks, but beat predicting no change between like cases. This stack's HSE06 barrier for holes from amorphous Si₃N₄ into GaN, at its (0001) face, is 0.10 eV (23%) over the median of 4 laboratories' measurements, which span 1.6 eV. This stack's HSE06 barrier for holes from GaN into amorphous Si₃N₄, at its (000-1) face, is 0.51 eV (11% of the latter layer's calculated gap) under the median of 2 laboratories' measurements. At the nitride's K centre (a dangling bond on Si with three N behind it), HSE06 had the neutral's spin on that Si, as measured, at 6 of 6 sites, and the measured negative U at 2 of 6 sites (with no value at 1). The mean of its two levels was 1.22 eV too low (27% of the gap). This is no independent check. A 4×4 k-mesh moved r²SCAN's formation energies of seven defects by up to 0.03 eV (about 1%) in a stack on Si that is 12 Å wide, and a Si vacancy's by 0.18 eV (about 5%) in one of 11 Å. The search for forms had one round unless the method says two, and it can miss a lower one, above all in a glass. After one round, a harder search put some charge over 0.1 eV lower in r²SCAN in 18 of 70 random defects, by 0.55 eV on average (19% of those formation energies) and up to 1.3. After two, a third round did so in 8 of 50 others, by 0.47 eV on average (23% of those formation energies) and up to 1.0. A state with fewer than two unpaired electrons had our DFT code's light search for lower electronic states, and its standard one lowered none of 180 such states. In 139 defects, VASP's r²SCAN levels on the same structures differed by 0.02 eV on average (0.8% of the first layer's HSE06 gap). In 73 cases drawn at random, a wider search from another seed found a passivated form over 0.1 eV lower in r²SCAN for 21, by up to 3.44 eV (74% of its binding energy). In 69 cases, VASP's r²SCAN binding energy on the same structures differed by 0.03 eV on average (0.5%).", "notes": ["In HSE06's charge +2 and +1 the passivant isn't bonded to Si293, as it is in the rest. A level between the two sorts moves the passivant, which may have a barrier.", "The lone interstitial: In HSE06's charge +1 it brings the new bonds N5–Ga50 and N65–H293.", "In HSE06 the valence band of amorphous Si₃N₄ reaches into the gap of GaN, to 0.57 eV, so a level or a Fermi level under that lies in that band.", "Bare: None of the other charges that were tried gave HSE06 a deep level in that range. This cell can't show a shallow level."], "conventions": "Edges, levels and orbitals count from each functional's own valence edge of GaN, where that layer comes nearest to the bare defect, though a lone interstitial inside that layer counts from the edge at its own place. A built-in field makes that edge vary with depth, which moves any energy that changes the charge. A binding energy is what it takes to remove the passivant, and a reaction energy is negative where passivation gives energy off. An energy at an edge or at mid-gap has the Fermi level there in GaN, and each defect in its lowest held charge. Atoms keep their numbers in the clean stack, added ones follow those, and z runs across the layers. Each near atom is at its periodic image nearest the defect, so a bond may cross the cell's edge. An IAO charge is an atom's charge in our DFT code's intrinsic atomic orbitals.", "band_edges_eV": {"HSE06": {"GaN": {"valence": 0.0, "conduction": 3.21}, "amorphous Si₃N₄": {"valence": 0.57, "conduction": 5.01}}, "HISS": {"GaN": {"valence": 0.0, "conduction": 4.06}, "amorphous Si₃N₄": {"valence": 0.46, "conduction": 5.74}}, "TASK": {"GaN": {"valence": 0.0, "conduction": 3.11}, "amorphous Si₃N₄": {"valence": 0.66, "conduction": 5.17}}, "r²SCAN": {"GaN": {"valence": 0.0, "conduction": 2.36}, "amorphous Si₃N₄": {"valence": 0.62, "conduction": 4.17}}, "G₀W₀ from HSE06, in the bulk crystal, on HSE06's scale, with no like correction to the defect's levels": {"known_error": "G₀W₀'s edges aren't shown to be better than the hybrids'. It has no vertex terms or vibrations, its gap of Si is 1.41 eV, or 26% over the 1.12 measured at room temperature, and a start from r²SCAN made seven crystals' gaps 6 to 15% narrower.", "GaN": {"valence": -0.8, "conduction": 3.11}}}, "binding_energy_eV": {"against a free H atom": {"with both in charge +1": {"HSE06": -0.02, "HISS": -0.07, "r²SCAN": 0.11}, "at the valence edge": {"HSE06": 2.79, "HISS": 3.19, "r²SCAN": 2.27}, "at mid-gap": {"HSE06": 1.18, "HISS": 1.16, "r²SCAN": 1.09}, "at the conduction edge": {"HSE06": 1.14, "HISS": 1.48, "r²SCAN": 0.95}}, "against interstitial H, as found at one place 4.9 Å into the GaN": {"at the valence edge, where HSE06 gives that the charge +1": {"HSE06": -0.93, "r²SCAN": -0.87}, "at mid-gap, where HSE06 gives that the charge +1": {"HSE06": -0.93, "r²SCAN": -0.87}, "at the conduction edge, where HSE06 gives that the charge +1": {"HSE06": 0.63, "r²SCAN": 0.18}}}, "reaction_energy_at_mid-gap_eV": {"exchanging atoms with H₂ molecules": {"HSE06": 1.08, "HISS": 1.1, "r²SCAN": 1.25}}, "effect on the gap of GaN": {"bare, it has the charge +1 across the gap, as a fixed charge or an ionised donor; with the passivant, it has a deep level in the gap": ["HSE06", "HISS", "TASK", "r²SCAN"]}, "lowest_held_charges_as_the_Fermi_level_rises_through_that_gap": {"bare": {"HSE06": ["+1"], "HISS": ["+1"], "TASK": ["+1"], "r²SCAN": ["+1"]}, "passivated": {"HSE06": ["+2", "0"], "HISS": ["+2", "0"], "TASK": ["+2", "0"], "r²SCAN": ["+2", "0"]}}, "charge_transition_levels_eV": {"bare": "No deep level was found.", "passivated": {"+2/+1, which are never the lowest together in HSE06": {"HSE06": 2.81, "HISS": 3.26, "TASK": 2.48, "r²SCAN": 2.16}, "+2/0": {"HSE06": 2.43, "HISS": 2.88, "TASK": 1.98, "r²SCAN": 1.84}, "+1/0, which are never the lowest together in HSE06": {"HSE06": 2.05, "HISS": 2.51, "TASK": 1.48, "r²SCAN": 1.52}}}, "agreement_of_the_functionals": {"spread_of_the_binding_energy_at_mid-gap": "0.09 eV, or 8% of HSE06's binding energy", "all_give_the_reaction_with_the_elements_one_sign": true}, "bare_at_mid-gap_in_HSE06": [{"charge": "+1", "net_spin_moment_mu_B": 0, "atoms": [{"atom": "Si293", "bonds_angstrom": {"N75": 1.775, "N104": 1.781, "N73": 1.782, "N63": 1.782}, "bond_angles_degrees": [108.6, 109.3, 109.6, 109.6, 109.7, 110.1], "iao_charge": 1.43}], "new_bonds_angstrom": {"N63–Si293": 1.78, "N73–Si293": 1.78, "N75–Si293": 1.77, "N104–Si293": 1.78}, "largest_move_of_a_host_atom_angstrom": {"within 5 Å": 0.17, "beyond": 0.03}, "included_correction_for_periodic_images_eV": 0.11}], "passivated_in_HSE06": [{"charge": "+2", "net_spin_moment_mu_B": 0, "atoms": [{"atom": "Si293", "bonds_angstrom": {"N63": 1.752, "N73": 1.753, "N75": 1.77, "N104": 1.792}, "bond_angles_degrees": [105.2, 105.2, 108.0, 111.7, 112.1, 114.0], "iao_charge": 1.45}, {"atom": "H294", "bonds_angstrom": {"N104": 1.011}, "iao_charge": 0.26}, {"atom": "N104", "bonds_angstrom": {"H294": 1.011, "Si293": 1.792, "Ga118": 2.009, "Ga108": 2.01}, "bond_angles_degrees": [97.8, 106.0, 108.2, 109.5, 116.7, 117.0], "iao_charge": -0.84, "iao_charge_in_the_clean_stack": -0.85}, {"atom": "Ga120", "bonds_angstrom": {"N135": 1.883, "N97": 1.885, "N105": 1.897}, "bond_angles_degrees": [111.8, 123.4, 124.4], "iao_charge": 0.87, "iao_charge_in_the_clean_stack": 0.85}], "new_bonds_angstrom": {"N63–Si293": 1.75, "N73–Si293": 1.75, "N75–Si293": 1.77, "N104–Si293": 1.79, "N104–H294": 1.01}, "broken_bonds_angstrom": {"N104–Ga120": 2.97}, "largest_move_of_a_host_atom_angstrom": {"within 5 Å": 0.66, "beyond": 0.06}, "included_correction_for_periodic_images_eV": 0.4, "near_atoms_angstrom": {"Si293": [-0.96, -0.37, -0.51], "N104": [-0.98, -0.47, 1.27], "N75": [-0.55, 1.29, -0.97], "H294": [-0.77, 0.5, 1.47], "N63": [0.28, -1.51, -1.02], "Ga82": [1.24, 1.96, -0.33], "Ga81": [2.15, -1.06, -0.38], "Ga108": [0.43, -1.6, 2.15], "N66": [2.57, 0.72, -0.98], "N96": [2.16, -1.05, 1.56], "N73": [-2.58, -0.81, -1.02], "N97": [1.25, 2.01, 1.66], "Ga90": [-1.81, 2.71, -0.33], "Ga60": [-0.52, 1.46, -3.02], "Ga120": [-0.34, 2.07, 2.67], "Ga48": [0.38, -1.56, -3.01], "Ga88": [-0.08, -3.39, -0.39], "Ga111": [2.59, 0.71, 2.29], "Ga118": [-2.76, -0.83, 2.13], "N105": [-1.79, 2.76, 1.65], "N135": [-0.46, 1.67, 4.5]}}, {"charge": "+1", "net_spin_moment_mu_B": 1, "atoms": [{"atom": "Si293", "bonds_angstrom": {"N104": 1.749, "N73": 1.76, "N63": 1.761, "N75": 1.778}, "bond_angles_degrees": [103.3, 103.4, 111.1, 111.4, 112.8, 114.3], "iao_charge": 1.45}, {"atom": "H294", "bonds_angstrom": {"N104": 1.047, "Ga120": 1.857}, "bond_angles_degrees": [175.1], "iao_charge": 0.22}, {"atom": "Ga120", "bonds_angstrom": {"H294": 1.857, "N97": 1.957, "N105": 1.968, "N135": 1.97}, "bond_angles_degrees": [90.7, 91.9, 108.1, 118.0, 120.3, 120.6], "iao_charge": 0.59, "iao_charge_in_the_clean_stack": 0.85}, {"atom": "N104", "bonds_angstrom": {"H294": 1.047, "Si293": 1.749, "Ga108": 1.981, "Ga118": 1.981}, "bond_angles_degrees": [94.4, 94.6, 107.5, 111.5, 120.3, 120.7], "iao_charge": -0.87, "iao_charge_in_the_clean_stack": -0.85}], "new_bonds_angstrom": {"N63–Si293": 1.76, "N73–Si293": 1.76, "N75–Si293": 1.78, "N104–Si293": 1.75, "N104–H294": 1.05, "Ga120–H294": 1.86}, "broken_bonds_angstrom": {"N104–Ga120": 2.9}, "largest_move_of_a_host_atom_angstrom": {"within 5 Å": 0.56, "beyond": 0.07}, "hirshfeld_spins": {"Ga120": 0.31, "N104": 0.12, "N135": 0.09, "H294": 0.07}, "hyperfine_couplings_MHz": [{"atom": "Ga120", "isotope": "Ga-69", "isotropic": 1840.3, "principal_values": [1739.9, 1740.4, 2040.5]}, {"atom": "N104", "isotope": "N-14", "isotropic": 57.2, "principal_values": [50.5, 50.5, 70.7]}, {"atom": "H294", "isotope": "H-1", "isotropic": -33.0, "principal_values": [-66.5, -64.5, 31.9]}, {"atom": "N135", "isotope": "N-14", "isotropic": 51.0, "principal_values": [46.9, 47.3, 58.8]}], "localised_orbitals": [{"eV": 2.06, "spin": "up", "filling": 1.0, "share_on_the_near_atoms": 0.73, "largest_shares": {"Ga120": 0.22, "H294": 0.2, "N104": 0.1, "N135": 0.1}}], "included_correction_for_periodic_images_eV": 0.1}, {"charge": "0", "net_spin_moment_mu_B": 0, "atoms": [{"atom": "Si293", "bonds_angstrom": {"H294": 1.587, "N75": 1.813, "N104": 1.82, "N63": 1.826, "N73": 1.938}, "iao_charge": 1.33}, {"atom": "H294", "bonds_angstrom": {"Si293": 1.587, "Ga82": 1.896}, "bond_angles_degrees": [111.5], "iao_charge": -0.26}], "new_bonds_angstrom": {"N63–Si293": 1.83, "N73–Si293": 1.94, "N75–Si293": 1.81, "Ga82–H294": 1.9, "N104–Si293": 1.82, "Si293–H294": 1.59}, "largest_move_of_a_host_atom_angstrom": {"within 5 Å": 0.25, "beyond": 0.06}, "localised_orbitals": [{"eV": 0.51, "spin": "both", "filling": 1.0, "share_on_the_near_atoms": 0.79, "largest_shares": {"H294": 0.31, "N75": 0.1, "N63": 0.09, "N104": 0.08}}], "included_correction_for_periodic_images_eV": 0.0}], "hydrogen's_vibrations_in_r²SCAN": {"charge": "+2", "stretches_with_only_that_bond's_atoms_moving_per_cm": [{"bond": "N104–H294", "length_angstrom": 1.014, "with_H": {"harmonic": 3483, "anharmonic_fundamental": 3329}, "with_D": {"harmonic": 2545, "anharmonic_fundamental": 2462}}], "harmonic_modes_of_its_H_with_all_other_atoms_held_per_cm": [504, 947, 3386], "their_zero_point_energy_eV": {"H": 0.3, "D": 0.212}}, "higher_forms_with_the_passivant": {"charge +2": {"r²SCAN": [{"eV_higher": 0.29, "net_spin_moment_mu_B": 0, "new_bonds_angstrom": {"N63–Si293": 1.79, "N73–Si293": 1.78, "N75–Si293": 1.77, "N96–H294": 1.02, "N104–Si293": 1.79, "Ga111–H294": 1.88}, "broken_bonds_angstrom": {"N96–Ga111": 2.63}}, {"eV_higher": 0.34, "net_spin_moment_mu_B": 0, "new_bonds_angstrom": {"N63–Si293": 1.78, "N73–Si293": 1.78, "N75–Si293": 1.78, "N97–H294": 1.03, "N104–Si293": 1.79}}, {"eV_higher": 0.39, "net_spin_moment_mu_B": 0, "new_bonds_angstrom": {"N63–Si293": 1.78, "N73–Si293": 1.78, "N75–Si293": 1.78, "N104–Si293": 1.8, "N105–H294": 1.03}}, {"eV_higher": 0.43, "net_spin_moment_mu_B": 0, "new_bonds_angstrom": {"N63–Si293": 1.77, "N73–Si293": 1.75, "N75–Si293": 1.8, "N75–H294": 1.02, "Ga82–H294": 1.93, "N104–Si293": 1.77}, "broken_bonds_angstrom": {"N75–Ga82": 2.79}}, {"eV_higher": 0.49, "net_spin_moment_mu_B": 0, "new_bonds_angstrom": {"N63–Si293": 1.8, "N63–H294": 1.02, "N73–Si293": 1.75, "N75–Si293": 1.76, "Ga81–H294": 1.91, "N104–Si293": 1.77}, "broken_bonds_angstrom": {"N63–Ga81": 2.83}}]}, "charge +1": {"r²SCAN": [{"eV_higher": 0.74, "net_spin_moment_mu_B": 1, "new_bonds_angstrom": {"N63–Si293": 1.79, "N73–Si293": 1.8, "N75–Si293": 1.79, "N104–Si293": 1.8}}]}, "charge 0": {"r²SCAN": [{"eV_higher": 0.09, "net_spin_moment_mu_B": 0, "new_bonds_angstrom": {"N63–Si293": 1.74, "N73–Si293": 1.78, "N75–Si293": 1.78, "Ga78–H294": 1.91, "Ga81–H294": 1.76, "Ga88–H294": 1.76, "N104–Si293": 1.8}}, {"eV_higher": 0.19, "net_spin_moment_mu_B": 0, "new_bonds_angstrom": {"N63–Si293": 1.79, "N73–Si293": 1.79, "N75–Si293": 1.82, "N104–Si293": 1.65, "Ga120–H294": 1.52, "Ga149–H294": 1.93}, "broken_bonds_angstrom": {"N104–Ga120": 2.96}}]}}, "run_times": ["r²SCAN relaxation in our DFT code, 19 runs (292 to 293 atoms): 60 to 903 s each on 16 vCPUs (AMD EPYC, Intel Xeon).", "search of the defect's forms with the learned potential PET-MAD, 6 runs (292 to 293 atoms): 196 to 725 s each on 16 vCPUs (AMD EPYC, Intel Xeon).", "r²SCAN single point with a search for lower states in our DFT code, 4 runs (292 to 293 atoms): 124 to 408 s each on 16 vCPUs (AMD EPYC, Intel Xeon).", "r²SCAN rough single points on the proposed forms in our DFT code, 18 runs (292 to 293 atoms): 42 to 339 s each on 16 vCPUs (AMD EPYC, AMD EPYC 9755, AMD EPYC 9R45, Intel Xeon, Intel Xeon 6975P-C).", "r²SCAN relaxation in our DFT code, 36 runs (292 to 293 atoms): 11 to 28 s each on one H100.", "relaxations with a learned potential, and not DFT, 15 runs (292 to 293 atoms): 5 to 20 s each on one shared H100.", "r²SCAN single point with a search for lower states in our DFT code, 4 runs (292 to 293 atoms): 12 to 22 s each on one H100.", "HSE06 relaxation in our DFT code (292 atoms): 520 s on 16 vCPUs (AMD EPYC).", "HSE06 single point with a search for lower states in our DFT code (292 atoms): 599 s on 32 vCPUs (AMD EPYC).", "HSE06 relaxation in our DFT code, 11 runs (292 to 293 atoms): 16 to 33 s each on one H100.", "HSE06 single point with a search for lower states in our DFT code, 7 runs (292 to 293 atoms): 38 to 67 s each on one H100.", "HISS single point with a search for lower states in our DFT code, 4 runs (292 to 293 atoms): 52 to 86 s each on one H100.", "HISS single point with a search for lower states in our DFT code (292 atoms): 620 s on 32 vCPUs (AMD EPYC).", "TASK single point with a search for lower states in our DFT code, 4 runs (292 to 293 atoms): 13 to 23 s each on one H100.", "TASK single point with a search for lower states in our DFT code (292 atoms): 135 s on 16 vCPUs (AMD EPYC).", "r²SCAN displacements of hydrogen in our DFT code (293 atoms): 865 s on 16 vCPUs (AMD EPYC 9755)."]}